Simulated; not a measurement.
{"formula": "C12H12CdI2N2", "space_group": "C2/c", "property": "band gap", "method": {"name": "HSE06, without phonons or spin–orbit coupling, but for the values that name the coupling", "program": "dft", "known_error": "In our tests on 150 semiconductors to which it gave 1 to 4 eV, HSE06 missed the measured gap by 0.3 eV on average, and was up to about 1 eV too narrow in ionic ones."}, "notes": ["HSE06's band edges were sought on its k-mesh, at points where the ground state's bands lie at or near their edges, and where its own levels pointed to a narrower gap. So a place that symmetry doesn't fix is usually taken from those bands, and is only rough.", "The change that spin–orbit coupling makes to the gap is from HSE06 made self-consistent with it.", "Coordinates of k are in the reciprocal axes of the conventional cell."], "values": {"band_gap_eV": 2.99, "gap_type": "direct", "valence_top_at": "near k = (0, 0.5, 0)", "conduction_bottom_at": "near k = (0, 0.5, 0)", "least_direct_gap_eV": 2.99, "band_gap_with_spin_orbit_eV": 2.99, "least_direct_gap_with_spin_orbit_eV": 2.99}, "structure": {"cell": {"a": 16.94, "b": 4.404, "c": 19.218, "beta": 98.2}, "sites": [["N", "8f", 0.0887, -0.0111, 0.3496], ["H", "8f", 0.0496, 0.2517, 0.4657], ["H", "8f", 0.0536, 0.1353, 0.8777], ["H", "8f", 0.1255, 0.1602, 0.8294], ["H", "8f", 0.1288, 0.3794, 0.0395], ["H", "8f", 0.1941, 0.0984, 0.1005], ["H", "8f", 0.2263, 0.2298, 0.3267], ["Cd", "4e", 0, 0.1266, 0.25], ["C", "8f", 0.1056, 0.331, 0.4509], ["C", "8f", 0.1329, 0.2133, 0.3915], ["C", "8f", 0.1512, 0.4584, 0.9927], ["C", "8f", 0.2046, 0.3187, 0.3731], ["C", "8f", 0.2251, 0.3574, 0.9769], ["C", "8f", 0.2502, 0.0283, 0.0847], ["I", "8f", 0.094, 0.4376, 0.6867]], "relaxed_in": "r²SCAN+rVV10", "starting_structure": "a measured one from the Crystallography Open Database"}, "ground_state": {"method": "r²SCAN+rVV10", "program": "dft", "energy_above_hull_meV_per_atom": 136, "band_gap_eV": 2.4, "band_gap_with_spin_orbit_eV": 2.4, "magnetic_order": "none"}, "notes_on_the_results": {"notes": ["The valence bands are as high at the zone-boundary point k = (0.5, 0.5, −0.5), to within 0.01 eV."]}, "run_times": {"this_property": ["HSE06 single point with band energies, 2 runs (58 atoms): 31 s (12 k-points, bands at 2 k-points) and 41 s (15 k-points, bands at 7 k-points) on 32 vCPUs (AMD EPYC).", "HSE06+SOC single point with band energies (58 atoms, 12 k-points, bands at 2 k-points): 3.5 min on 32 vCPUs (AMD EPYC).", "Together these used 2.5 vCPU-hours."]}}